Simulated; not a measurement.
{"fragment": "CH2CN", "formula": "C2H2N", "face": "Cu(111)", "about": "Part of a network of reactions for the thermal atomic layer deposition of Cu on itself. The slab was cut from the crystal at rev-vdW-DF2's lattice (a = 3.608 Å), and is 6.2 Å thick, with its lowest 50% of atoms held. In rev-vdW-DF2's tests of this slab with Cl, CO and an adatom, a finer k-mesh than the energies' moved an energy of adsorption by up to 0.02 eV (1.4%), a wider cell (where the site was the same) by 0.03 eV (2.2%), and more held layers by 0.04 eV (3.0%), where the percentages are of those energies' mean size.", "method": "Plane-wave PAW DFT. rev-vdW-DF2 made the structures and vibrations, from starts that learned potentials proposed, and r²SCAN+rVV10, optB88-vdW and RPBE are single points on those structures. optB88-vdW is close kin to rev-vdW-DF2, so their agreement shows little, and RPBE has no dispersion, so it binds large fragments too weakly. A star marks what is adsorbed. Each fragment is alone in its cell on a clean face, where a film that grows is crowded and rough. Energies are electronic, with no zero-point energy unless they say so. The slab is Cu64, with its lowest 32 atoms held, in a cell of 0.90 nm² by 25 Å, with a dipole correction. Its k-mesh is 2×2 shifted for structures and 4×4 shifted for energies, which are extrapolated from a Gaussian smearing of 0.2 eV. Each energy had a search for lower electronic states. rev-vdW-DF2's also tested for a magnet, and the other methods have spin only where it found one. Free molecules and solids were relaxed in rev-vdW-DF2 too, in cells and meshes of their own, and each method has one cutoff for them and the slab. Atoms count as bonded within 1.22 times the sum of their covalent radii plus 0.1 Å, and hollows of different stacking aren't told apart. Wavenumbers are with the slab held still, so by the reduced mass the stretch of a bond to one of its atoms is too low, by up to about half where that atom is much the lighter.", "search": "The learned potential PET-MAD relaxed 112 starts, which were made by docking it at random sites. It then tried 64 changes to the lowest. Another learned potential relaxed 144 more starts. DFT relaxed 5 of the proposed structures.", "known_errors": ["Against 9 binding energies of H, O and small molecules on Ru, Rh and Ir, derived from measurements, the mean absolute error was 0.33 eV (29% of the mean size) in rev-vdW-DF2, 0.49 (43%) in r²SCAN+rVV10, 0.33 (29%) in optB88-vdW and 0.29 (25%) in RPBE. In rev-vdW-DF2, all of them were too strong. RPBE's error is mostly that of NH₃ and two alkanes, which it binds too weakly or not at all. In rev-vdW-DF2, 7 differences between them of over 0.2 eV (0.61 on average) were 25% off, and 100% had the right sign. So rev-vdW-DF2 missed our pass mark (0.2 eV and 25%, with differences under 50% off and 85% right in sign). Trends between faces are barely tested. No measured case had a halogen, a precursor or a large ligand, or was on Mo or a compound.", "A random 75 early fragments were searched again, about three times as hard and from another seed. In rev-vdW-DF2 that found a state over 0.1 eV lower (3% of a mean formation energy) in 6 of them, by at most 0.8 eV. The larger ones among them had had about 50 to 65 starts on PET-MAD, where later ones have 112."], "formation_energy_eV": {"reaction": "2 CH4(g) + NH3(g) → CH2CN* + 4.5 H2(g)", "rev-vdW-DF2": 3.69, "r²SCAN+rVV10": 3.86, "optB88-vdW": 3.56, "RPBE": 4.54, "range": "0.98 eV, 25% of their mean size (0.30 eV without RPBE)", "signs": "agree"}, "in_rev-vdW-DF2": {"bonded": "C to 1 Cu; N to 1 Cu", "bonds_to_the_slab_Å": {"C1–Cu(s)": [2.11], "N5–Cu(s)": [2.04]}, "own_bonds_Å": {"C1–H2": 1.09, "C1–H3": 1.09, "C1–C4": 1.4, "C4–N5": 1.19}, "bader_charge_e": -0.43, "bader_charges_e": {"C1": -0.09, "H2": 0.07, "H3": 0.07, "C4": 0.75, "N5": -1.22}, "work_function_eV": {"clean": 5.02, "with_it": 4.81}, "d_band_centre_of_the_bonded_atoms_when_clean_eV": -2.44, "largest_move_of_a_slab_atom_Å": 0.18, "wavenumbers_cm-1": "64 69 92 254 285 364 488 572 838 1014 1028 1378 2043 3011 3076", "poses_and_their_eV_above_it_on_the_structures_mesh": [["C to 1 Cu; N to 1 Cu", 0.0], ["C to 1 Cu; N to 1 Cu", 0.04], ["N to 2 Cu", 0.18]], "structure_Å": "C1 0.00 0.00 2.25; H2 1.02 -0.05 2.64; H3 -0.56 0.86 2.63; C4 -0.70 -1.21 2.27; N5 -1.29 -2.23 2.11; Cu(s) -0.05 -0.14 0.14; Cu(s) -1.42 -2.52 0.10"}, "run_times": ["a search for a fragment's poses with the learned potential PET-MAD (69 atoms): 276 s on 16 vCPUs (AMD EPYC).", "relaxations with a learned potential, and not DFT (69 atoms): 19 s on one shared H100.", "rev-vdW-DF2 relaxation of a slab, 6 runs (64 to 69 atoms): 33 to 458 s each on 16 vCPUs (AMD EPYC, Intel Xeon).", "rev-vdW-DF2 single point on a slab, with a search for lower electronic states, 3 runs (64 to 69 atoms): 22 to 475 s each on 16 vCPUs (AMD EPYC).", "r²SCAN+rVV10 single point on a slab, with a search for lower electronic states, 2 runs (64 to 69 atoms): 210 to 492 s each on 16 vCPUs (AMD EPYC, Intel Xeon).", "optB88-vdW single point on a slab, with a search for lower electronic states, 2 runs (64 to 69 atoms): 71 to 73 s each on 16 vCPUs (AMD EPYC, Intel Xeon).", "RPBE single point on a slab, with a search for lower electronic states, 2 runs (64 to 69 atoms): 50 to 92 s each on 16 vCPUs (AMD EPYC, Intel Xeon).", "rev-vdW-DF2 force constants of an adsorbate by finite differences in the DFT code (69 atoms): 811 s on 16 vCPUs (Intel Xeon)."]}